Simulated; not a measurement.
{"film": "amorphous In–Zn oxide (In:Zn = 5:1)", "defect": "one H in an oxygen vacancy", "method": "Plane-wave PAW DFT in VASP 6.6.1, with the potentials In_d, Ga_d_GW, Zn, O and H, at 450 eV, in a periodic amorphous cell of about 72 metal atoms, made self-consistent at the one k-point (¼, ¼, ¼). Each run begins with a rough one in PBEsol, which in a charged cell gives a BRMIX warning, as it starts from neutral atoms. Every run is a single point at a structure that r²SCAN relaxed in our DFT code, in a cell that a learned potential had quenched. A defect's structure is a minimum from a search about one site. It needn't be the lowest there, nor its charge the stable one. The cell has one defect for about 100 O, and a uniform background cancels any charge. Its O are matched to the perfect film's by the least movement, which also names any vacant site, and a distance from the defect is from the nearest of that site and its H. r²SCAN and LAK are meta-GGAs, and HSE06 is a screened hybrid. A quadrupole coupling, as NMR sees it, is C_Q = eQV_zz/h, where V_zz is the largest principal value in size of the electric field gradient at the nucleus, with the atoms at rest and no spin. η is that tensor's asymmetry, from 0 to 1, and near 1 the sign of C_Q means little. Q is 2.85783 for ²H, −25.58 for ¹⁷O, 772 for ¹¹⁵In, 107 for ⁷¹Ga and 122 for ⁶⁷Zn, in mb (Pyykkö, Mol. Phys. 116, 1328, 2018), the last good to 8%. The cores are frozen, so their polarisation is left out. The atoms described are any H, any hydroxyl's O, the nearest metal to any H on metal and, where electrons are trapped, the nearby metal or pair of metals whose spheres gain most s electrons in r²SCAN. Beside an H, those must also match the metals that hold the electrons in our DFT code. If that leaves no O or no metal, the most changed one is added, which is that within 4 Å whose 1s level the defect moves most, up or down. In, Ga and Zn count as bonded to O within 2.65, 2.35 and 2.5 Å, and to H within 2.45, 2.2 and 2.25, and H to O within 1.3.", "film's_making": "The film is modelled by 7 cubic, periodic and stoichiometric cells of 174 atoms, with no surface and no hydrogen of their own. A learned potential cooled each from a melt, at 30 K/ps from 1,900 to 700 K, at no pressure. Most compositions were cooled more slowly, but those like this one then tend to crystallise. 1 more of this film's cells was dropped for beginning to crystallise. r²SCAN relaxed the cells to zero pressure, though a cube keeps a shear stress of about 1 GPa, and aged them: it put a vacancy (neutral, and +2) or a proton at each O, or a hydride beside each metal atom, relaxed, undid that and relaxed again, and kept any form that was over 0.04 eV lower with no O–O or metal–metal bond. A wider search can still find lower ones. A sputtered or ALD film isn't made so, and its structure may differ.", "known_errors": "Against PySCF's r²SCAN with all electrons in 11 small molecules, the gradients at In, Ga and Zn were on average 10 to 12% too small with the usual potentials, and 2 to 4% with semicore ones, which free the next s and p shells. With either they were about 4% too small at O, and 3% too large at H. In four cells of amorphous InGaZnO₄, semicore potentials raised In's by 10%, Ga's by 9% and Zn's by 4%. No value here is corrected for that. In five defects' cells with the usual potentials, a cutoff of 600 eV or four k-points moved an element's in r²SCAN by under 1% on average. No larger cell was tried, and no second code has repeated a film.", "lab_check": "Against seven measured couplings of Zn, Ga and O in crystalline oxides and hydroxides, r²SCAN's median miss was 20%, which misses our bar of 15%, LAK's 20% and HSE06's 18%. r²SCAN's were 20 to 26% too small at three Ga, 43% at the one Zn, and up to 17% too large at three O. With semicore potentials, which we tried afterwards, its median miss was 18%. We found none at In or H, or in a film.", "series": "Quadrupole couplings: single H atoms in oxygen vacancies in amorphous In–Zn oxide (In:Zn = 5:1)", "cell": {"name": "cell 4, site 96", "atoms_with_no_defect": "In60 Zn12 O102", "side_Å": 13.25, "film's_density_g/cm³": 6.63}, "charge": "−1", "hydrogen_is": "H on metal", "metals_about_the_vacant_site_in_the_perfect_film": "In4", "atoms_within_4_Å_of_the_defect_or_described_below,_by_their_numbers_in_this_cell,_xyz_in_Å": "the vacant site: 0.54 -0.11 -0.68; H 173: 0.00 0.00 0.00; In 38: 0.70 -1.41 0.89; In 31: -0.05 1.94 0.30; In 50: 0.37 -0.92 -2.72; In 11: 2.74 0.35 -1.59; O 131: 1.24 2.12 -1.34; O 153: -1.53 -1.87 0.61; O 123: 2.80 -0.73 0.37; In 39: -2.42 0.13 1.14; O 132: -2.06 1.70 -0.38; O 109: 1.60 1.66 1.58; O 124: -1.19 1.61 2.21; O 108: 0.60 -0.76 2.92; O 84: 0.92 -2.97 -1.81; Zn 71: -2.43 0.50 -1.96; O 119: -1.72 -1.37 -2.59; O 102: -1.25 1.30 -3.25; O 144: -3.63 -0.48 -0.72; In 9: 0.48 1.31 3.50; In 44: 0.10 2.94 -2.89; O 146: 1.48 -3.27 1.31; O 152: 2.68 0.96 -3.68; O 79: 3.85 1.92 -0.73; In 30: -2.89 -2.42 -1.15", "about_this_form": ["In r²SCAN this form's highest filled level lies over the conduction edge or within 0.3 eV of it, so in a larger cell the band may take its electrons.", "Its H is bonded as at charge +1, and metals nearby trap the two further electrons. Except in Ga-rich films with no In, such forms nearly always lie over their site's form at +1 in HSE06, even with the Fermi level at the conduction edge."], "nuclei": [{"nucleus": "²H of atom 173", "is": "an H on metal", "neighbours_(and_how_many_O_each_metal_has)": "In at 1.82 Å (4 O), In at 1.97 Å (5 O); nearest O at 2.50 and 2.70 Å", "C_Q_MHz": {"r²SCAN": 0.06, "LAK": 0.062, "HSE06": 0.062}, "η": {"r²SCAN": 0.16, "LAK": 0.16, "HSE06": 0.17}}, {"nucleus": "¹⁷O of atom 131", "is": "the most changed O within 4 Å", "neighbours_(and_how_many_O_each_metal_has)": "In at 2.09 Å (5 O), In at 2.10 Å (5 O), In at 2.27 Å (6 O), In at 2.34 Å (5 O)", "from_the_defect_Å": 2.43, "in_the_perfect_film": "In at 2.07 Å (5 O), In at 2.10 Å (6 O), In at 2.17 Å (6 O), In at 2.38 Å (6 O)", "moved_from_there_Å": 0.2, "in_the_perfect_film_in_r²SCAN": {"C_Q_MHz": 2.81, "η": 0.21}, "C_Q_MHz": {"r²SCAN": 2.06, "LAK": 1.94, "HSE06": 2.25}, "η": {"r²SCAN": 0.03, "LAK": 0.05, "HSE06": 0.03}}, {"nucleus": "¹¹⁵In of atom 38", "is": "the nearest metal to an H on metal", "neighbours": "O at 2.06, 2.13, 2.27 and 2.30 Å; H at 1.82 Å; nearest metal Zn at 3.29 Å", "from_the_defect_Å": 1.82, "in_the_perfect_film": "O at 2.04, 2.05, 2.13 and 2.17 Å; nearest metal Zn at 3.32 Å", "moved_from_there_Å": 0.24, "in_the_perfect_film_in_r²SCAN": {"C_Q_MHz": -311, "η": 0.34}, "C_Q_MHz": {"r²SCAN": -321, "LAK": -319, "HSE06": -334}, "η": {"r²SCAN": 0.28, "LAK": 0.27, "HSE06": 0.28}}, {"nucleus": "¹¹⁵In of atom 50", "is": "a metal with a share of the trapped electrons", "neighbours": "O at 2.15, 2.31 and 2.47 Å; nearest metal In at 2.91 Å", "from_the_defect_Å": 2.2, "in_the_perfect_film": "O at 2.12, 2.15, 2.19, 2.21, 2.32 and 2.37 Å; nearest metal Zn at 2.99 Å", "moved_from_there_Å": 0.35, "s_electrons_gained_in_r²SCAN": 0.3, "in_the_perfect_film_in_r²SCAN": {"C_Q_MHz": -182, "η": 0.85}, "C_Q_MHz": {"r²SCAN": -347, "LAK": -363, "HSE06": -365}, "η": {"r²SCAN": 0.57, "LAK": 0.52, "HSE06": 0.54}}, {"nucleus": "¹¹⁵In of atom 11", "is": "a metal with a share of the trapped electrons", "neighbours": "O at 2.11, 2.17, 2.24, 2.26 and 2.34 Å; nearest metal In at 2.91 Å", "from_the_defect_Å": 2.42, "in_the_perfect_film": "O at 2.07, 2.15, 2.19, 2.30, 2.32 and 2.38 Å; nearest metal In at 3.14 Å", "moved_from_there_Å": 0.24, "s_electrons_gained_in_r²SCAN": 0.04, "in_the_perfect_film_in_r²SCAN": {"C_Q_MHz": 190, "η": 0.57}, "C_Q_MHz": {"r²SCAN": 191, "LAK": 189, "HSE06": 199}, "η": {"r²SCAN": 0.5, "LAK": 0.53, "HSE06": 0.5}}], "other_atoms_within_4_Å": {"columns": "the atom (and its neighbours), its distance from the defect in Å, C_Q in MHz in the perfect film in r²SCAN, the same here in r²SCAN, LAK and HSE06, and η here in r²SCAN", "rows": ["In 31 (5 O and 1 H, was 6 O) 1.97 -139 -107 -106 -115 0.74", "O 153 (In4) 2.50 2.66 1.84 1.78 1.91 0.41", "O 123 (In3) 2.57 2.15 2.10 1.93 2.19 0.44", "In 39 (6 O) 2.68 -62 -67 -66 -71 0.56", "O 132 (In3Zn) 2.70 2.45 2.00 1.89 2.15 0.92", "O 109 (In4) 2.79 2.31 2.37 2.21 2.47 0.71", "O 124 (In4) 2.98 -3.35 -3.19 -3.01 -3.38 0.13", "O 108 (In3) 3.07 4.87 4.70 4.37 4.95 0.65", "O 84 (In3Zn, was In3) 3.10 -2.23 -0.89 -0.70 -0.70 0.49", "Zn 71 (4 O, was 5 O) 3.16 28.0 42.3 43.1 42.5 0.56", "O 119 (In3Zn) 3.22 2.99 3.09 2.92 3.23 0.13", "O 102 (In2Zn, was In3Zn) 3.43 4.52 4.27 4.03 4.41 0.61", "O 144 (In2Zn2) 3.73 -1.77 -1.55 -1.54 -1.56 0.25", "In 9 (6 O) 3.76 165 169 169 175 0.49", "In 44 (5 O) 3.79 -131 -116 -115 -124 0.10", "O 146 (In2Zn) 3.82 4.91 4.49 4.19 4.70 0.52", "O 152 (In2Zn2, was In3Zn) 3.84 4.52 -2.23 -2.15 -2.37 0.48", "O 79 (In3) 3.88 5.31 5.16 4.76 5.45 0.34", "In 30 (6 O) 3.94 169 195 193 204 0.45"]}, "run_times": ["r²SCAN ground state, with core levels and field gradients, in VASP, 2 runs (174 atoms): 573 to 654 s each on 16 vCPUs (AMD EPYC, Intel Xeon).", "LAK ground state, with core levels and field gradients, in VASP (174 atoms): 646 s on 16 vCPUs (Intel Xeon).", "HSE06 ground state, with core levels and field gradients, in VASP (174 atoms): 2,450 s on 16 vCPUs (Intel Xeon)."]}